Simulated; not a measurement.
{"formula": "Ti8Sn4ON3", "space_group": "P-3m1", "property": "orbital make-up of the electronic states", "method": {"name": "r²SCAN, with Löwdin's projections of the states", "program": "our DFT code", "known_error": "In our tests on 61 crystals, our DFT code and VASP agreed within 0.05 eV on a centre and 1 point on a share nine times in ten, but another choice of orbitals often changes a share by 10 to 60% of itself, and typically moves a centre by 0.1 eV, or by 0.3 for an early metal's d and 0.7 for a metal's p."}, "notes": ["Our DFT code projects the states on free atoms' orbitals, made orthogonal by Löwdin's method, and our own script averages over energy, so counts and shares are approximate.", "A shell's centre is the mean energy of the middle 80% of its filled states, over all its element's atoms, and its marks are the means around their 10% and 90% points. Its count includes its share of the bonds, so a formally empty shell has one too.", "What a shell has below the lowest energy that is counted, as in the 2s bands of N, O and F, is left out, so its count can be short.", "Energies are from the Fermi level, and states are counted down to −12 eV, or −17 for Sn 5s. A shell may have gaps between its marks, so its centre is a mean and needn't be a level. Weight in a distant band can pull a mark far out, and the centre too.", "Densities of states are of both spins, and are converged to about 5%, except beside narrow peaks and in dips. Those at the Fermi level are averaged over about 0.1 eV, so beside a steep edge they take in its tail.", "The rest of the states lies in shells that aren't named, such as most elements' outer s, or in no orbital, as between the atoms. Most metals' empty p shells aren't projected on, so their neighbours' counts and shares take in part of that weight.", "These states are calculated without spin–orbit coupling, which would split Sn 5p."], "values": {"filled_shells": {"Ti 3d": {"electrons_per_atom": 2.8, "centre_eV": -2.48, "lower_mark_eV": -6.5, "upper_mark_eV": -0.2}, "Sn 5s": {"electrons_per_atom": 1.4, "centre_eV": -7.97, "lower_mark_eV": -11.0, "upper_mark_eV": -3.6}, "Sn 5p": {"electrons_per_atom": 2.9, "centre_eV": -3.76, "lower_mark_eV": -8.4, "upper_mark_eV": -1.4}, "O 2p": {"electrons_per_atom": 4.9, "centre_eV": -7.84, "lower_mark_eV": -8.6, "upper_mark_eV": -7.0}, "N 2p": {"electrons_per_atom": 4.1, "centre_eV": -5.64, "lower_mark_eV": -6.6, "upper_mark_eV": -4.7}}, "states_at_the_fermi_level_per_eV_per_atom": 0.77, "mean_states_per_eV_per_atom_in_ranges_from_the_fermi_level": {"−1.5 to 0 eV": 0.43, "−0.3 to 0 eV": 0.77, "0 to 0.3 eV": 0.66, "0 to 1.5 eV": 0.79}, "shares_at_the_fermi_level_percent": {"Ti 3d": 85, "Sn 5p": 8, "N 2p": 2, "Sn 5s": 1, "O 2p": 1, "the rest": 4}, "states_at_the_fermi_level_per_eV_per_atom_of_its_element": {"Ti 3d": 1.31, "Sn 5s": 0.035, "Sn 5p": 0.23, "O 2p": 0.12, "N 2p": 0.068}}, "structure": {"cell": {"a": 3.161, "c": 26.771}, "sites": [["Ti", "2d", "1/3", "2/3", 0.0402], ["Ti", "2d", "1/3", "2/3", 0.2105], ["Ti", "2d", "1/3", "2/3", 0.539], ["Ti", "2d", "1/3", "2/3", 0.7111], ["Sn", "2d", "1/3", "2/3", 0.3749], ["Sn", "2d", "1/3", "2/3", 0.8755], ["O", "1a", 0, 0, 0], ["N", "1b", 0, 0, 0.5], ["N", "2c", 0, 0, 0.2498]], "relaxed_in": "r²SCAN", "starting_structure": "a calculated one, made by putting other elements into a structure from the Materials Project or the Crystallography Open Database and relaxing it with the learned potential PET-OMat"}, "ground_state": {"method": "r²SCAN", "program": "our DFT code", "energy_above_hull_meV_per_atom": 56, "magnetic_order": "none"}, "notes_on_the_results": {"notes": ["Within 1.5 eV of the Fermi level the density of states, per eV and atom and averaged over about 0.1 eV, is highest (1.05) at +1.20 eV. Within 1.5 eV of the Fermi level it is lowest (0.27) at −0.95 eV."]}, "run_times": {"this_property": ["Our DFT code, r²SCAN single point with density of states (16 atoms, 507 k-points, 1,728-point k-mesh for the density of states): 31 s on 16 vCPUs (AMD EPYC)."]}}